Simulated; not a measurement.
{"formula": "Hf4CoNiAs2", "space_group": "Pm", "property": "Bader charges", "method": {"name": "r²SCAN, with Bader's analysis of the density", "program": "our DFT code", "known_error": "In our tests on over 100 crystals, our DFT code's and VASP's mean charges of an element differed by 0.01 e in the median, and by about 0.3 e at most, in perchlorates, where our DFT code's match a calculation with all the electrons."}, "notes": ["Sites are numbered by element in the order of the structure's list, and are given only where an element's atoms differ by 0.05 e or more.", "A Bader charge is not an oxidation state: in a salt it's usually smaller, and in an alloy it also counts how the atoms share the space.", "Our own script averages the atoms' charges, and gives any maximum of the density on a bond between two like atoms of a non-metal or metalloid to those atoms.", "Electrons between the atoms, as in an electride, count as an atom's unless the density has a maximum there.", "The values leave out spin–orbit coupling.", "The remaining notes are on the crystal's structure and ground state.", "r²SCAN puts the magnetic metals Cr, Fe and Co too low in energy beside many of their compounds, so one that has been made can seem unstable, most of all where that element is among its competing phases.", "r²SCAN can give a metal moments that are too large, or that the real one lacks, and can choose the wrong order."], "values": {"mean_charges_e": {"Hf": 1.52, "Co": -1.5, "Ni": -1.47, "As": -1.55}, "charges_of_unlike_sites_e": {"As1": -1.52, "As2": -1.59}, "mean_basin_volumes_Å3": {"Hf": 14.5, "Co": 17.8, "Ni": 17.8, "As": 21.5}}, "structure": {"cell": {"a": 5.266, "b": 3.645, "c": 7.527, "beta": 108.98}, "sites": [["Hf", "1a", 0, 0, 0], ["Hf", "1a", 0.4649, 0, 0.4844], ["Hf", "1b", 0.0705, 0.5, 0.6508], ["Hf", "1b", 0.5344, 0.5, 0.1249], ["Co", "1a", 0.3949, 0, 0.8626], ["Ni", "1b", 0.1324, 0.5, 0.2731], ["As", "1a", 0.8976, 0, 0.3576], ["As", "1b", 0.6362, 0.5, 0.774]], "relaxed_in": "r²SCAN", "starting_structure": "a calculated one from the Open Quantum Materials Database"}, "ground_state": {"method": "r²SCAN", "program": "our DFT code", "energy_above_hull_meV_per_atom": 8, "magnetic_order": "antiferromagnetic"}, "run_times": {"this_property": ["Our DFT code, r²SCAN single point with Bader charges (16 atoms, 384 k-points, spin-polarised): 3.0 min on 16 vCPUs (AMD EPYC)."]}}